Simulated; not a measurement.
{"formula": "CaZn(CO3)2", "space_group": "R-3", "property": "point defect", "of": {"defect": "interstitial H"}, "method": {"name": "DD-RSH-CAM supercell at one k-point, with the atoms held where r²SCAN left them after a search in PBEsol, and corrected for its size", "program": "VASP 6.6.1, with our DFT code for the band gap and the permittivities, and pydefect 0.10.1 for the correction", "known_error": "Hydrogen's levels were 0.13 eV from measured ones on average in eight semiconductors, though in wide gaps it came out deep where a shallow state is also seen."}, "notes": ["Charges from +1 to −1 were calculated, in a supercell of 80 atoms whose images lie 9.6 Å apart. There, at one mean-value k-point, away from Γ, VASP relaxed ten defect structures with PBEsol, and then, with r²SCAN, the best at each charge that the defect held. A relaxation stops, often at its first step in the second functional, once it is predicted to gain under 4 meV more in the first or 8 meV in the second, and that gain is counted. One that runs out of steps may have up to 50 meV left. The size correction (after Kumagai and Oba) uses a static permittivity of 8.0 to 9.9 by axis.", "Only its likeliest places were calculated, so a lower one may have been missed. Only the nearest neighbours are listed, so longer bonds may be left out.", "In our tests on nine oxides of Zn, Cd or main-group metals, DD-RSH-CAM's gap was always wider than the measured one, by 0.7 eV on average. So this gap may be too wide, and levels may lie nearer one edge or both than is given.", "The remaining notes are on the crystal's structure and ground state.", "The gap in r²SCAN is typically 20 to 30% too narrow, by our tests."], "caution": "Some of these results are doubtful; see the notes after them.", "values": {"host_band_gap_eV": 8.97, "stable_charges": [1, -1], "transition_levels": [{"charges": "+1/-1", "above_valence_band_eV": 5.1, "below_conduction_band_eV": 3.86}]}, "structure": {"cell": {"a": 4.812, "c": 16.017}, "sites": [["Ca", "3a", 0, 0, 0], ["Zn", "3b", 0, 0, 0.5], ["C", "6c", 0, 0, 0.2423], ["O", "18f", 0.0275, 0.2799, 0.2436]], "relaxed_in": "r²SCAN", "starting_structure": "a calculated one from the Materials Project"}, "ground_state": {"method": "r²SCAN", "program": "our DFT code", "energy_above_hull_meV_per_atom": 1, "magnetic_order": "none"}, "notes_on_the_results": {"notes": ["VASP then ran DD-RSH-CAM on three of the defect's structures and on the perfect cell, with the atoms held. Those are the states that were stable in r²SCAN or might become so, and the hybrid hasn't tested any other charge. The valence-band top is the perfect cell's highest level, moved by r²SCAN's step from its k-point to the true top, and the gap of 9.0 eV is DD-RSH-CAM's by our DFT code. DD-RSH-CAM's share of exact exchange falls from 100% at short range to 34% at long range, which is the inverse of the crystal's electronic permittivity, and is half way between at 0.3 Å.", "As the Fermi level rises through the gap, the defect's charge goes from +1 to −1. (+1/−1) lies 5.10 eV above the valence-band top and 3.86 eV below the conduction-band bottom. It takes more than one electron at once (negative U), and there the charge 0 lies 1.92 eV higher.", "Counting from the valence-band top, the study from r²SCAN's energies, in HSE06's gap of 6.2 eV, has (+1/−1) at 3.17 eV. That puts (+1/−1) 3.01 eV below HSE06's conduction-band bottom.", "At a charge of +1, it has 1 O at 1.10 Å. At a charge of −1, it has 1 C at 1.09 Å.", "At a charge of −1, DD-RSH-CAM leaves a force of 1.1 eV/Å, net of any in the perfect cell, on an atom, so that state might gain up to some tenths of an eV by relaxing."]}, "run_times": {"this_property": ["Our DFT code, r²SCAN DFPT permittivity and Born charges with their ground state (10 atoms, 98 k-points, further k-points of its own for the field's response): 5 s on 16 vCPUs (AMD EPYC).", "Our DFT code, RPA@r²SCAN dielectric matrix at one q-point with its ground state (10 atoms, 4 k-points, 961 empty bands, 150 eV screening cutoff): 5 s on 16 vCPUs (AMD EPYC).", "Our DFT code, DD-RSH-CAM single point (10 atoms, 4×4×4 k-mesh): 17 s on 16 vCPUs (AMD EPYC).", "Our DFT code, DD-RSH-CAM's screened stand-in single point with band energies (10 atoms, 4×4×4 k-mesh, bands at 2 k-points): 22 s on 16 vCPUs (AMD EPYC).", "Our DFT code, r²SCAN single point (10 atoms, 98 k-points): 5 s on 4 vCPUs (AMD EPYC).", "Our DFT code, HSE06 single point with band energies (10 atoms, 4×4×4 k-mesh, bands at 2 k-points): 18 s on 16 vCPUs (AMD EPYC).", "Our DFT code, r²SCAN single point with band energies (10 atoms, 196 k-points, bands at 4 k-points): 7 s on 4 vCPUs (AMD EPYC).", "Our DFT code, r²SCAN DFPT Γ-point phonons, permittivity and Born charges with their ground state (10 atoms, 98 k-points, further k-points of its own for the field's response): 14 s on 16 vCPUs (AMD EPYC).", "pydefect, finite-size charge corrections, 12 runs: 2 to 3 s each on 4 vCPUs (AMD EPYC), summing to 27 s.", "Its runs, timed or not, include those on the perfect crystal, and the semilocal search for the defect's structures."]}}